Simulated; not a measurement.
{"material": "amorphous SiO₂/largely crystalline HfO₂ with an oxide layer of 50% Nb and 50% Ta", "family": "dipole layers between amorphous silica and largely crystalline hafnia", "design": {"dopant": "Nb", "codopant": "Ta", "share": 50}, "added_cations_1e14_per_cm2": {"Nb": 3.63, "Ta": 3.63}, "method": "Learned potentials made this structure. NEP89 quenched the two films, and PET-MAD relaxed them, and then, with every mass set to 25 u, melted the middle of the stack at 5000 K, held it at 3200 K for 4.5 ps, cooled it to 1400 K in 9 ps and then to 100 K, and relaxed it. r²SCAN at 500 eV (PAW, Γ point, dipole correction) then relaxed it for up to 12 steps, towards 0.12 eV/Å. Atoms tagged 0 stayed where the potentials put them, and those tagged 2 moved as one body. The undoped stacks' and crystalline oxides' values were calculated beforehand in the DFT code, with the same PAW files. A threshold shift is the vacuum step of a blank, which is the same stack with a layer of HfO₂, less this stack's.", "check_against_measurements": "This method missed its check: for six elements, differences between mean shifts were 0.32 V off, where 0.25 was allowed and predicting no change gives 0.44. That supports a large change's direction, and not its size. The other quantities are unchecked. No measured shift was compared for Nb.", "limits": "There is no silicon channel, gate metal or fixed charge, and the layer was put at the interface by hand. The potentials have no explicit long-range electrostatics. PET-MAD's energies favour large dipoles more than r²SCAN's do, so it probably exaggerates differences between layers. The slab's free faces can set its gap. The melt's height is fixed by an assumed volume for each oxide, which the added thickness mostly repeats.", "note": "This is one small glass. Its step scatters from glass to glass by 0.6 to 1.2 V, depending on the layer, so only the mean of many is a prediction. A state's shares are as the DFT code divides it among the atoms, and another division would give other shares.", "zero_of_the_shifts": "The blank only adds HfO₂ to HfO₂, which should shift nothing, yet its vacuum step lies 0.26 ± 0.05 V from that of the stack with no layer, for an unknown cause. So the zero of these shifts is unsure by about that much, and those from the blank were mostly more negative than the measured ones. This layer's mean shift is negative from the blank and positive from the stack with no layer, so the calculation doesn't show which way it moves a threshold.", "threshold_shift_of_all_cells_V": {"mean": -0.201, "standard_error": 0.067, "cells": 128, "mean_from_the_stack_with_no_layer": 0.063}, "r2SCAN": {"vacuum_step_hafnia_less_silica_eV": -0.159, "slab_gap_eV": 2.976, "highest_filled_state_shares": {"Si": 0.0, "O": 0.94, "Hf": 0.06, "Nb": 0.0, "Ta": 0.0}, "lowest_empty_state_shares": {"Si": 0.01, "O": 0.34, "Hf": 0.03, "Nb": 0.55, "Ta": 0.08}, "threshold_shift_V": -1.694, "largest_force_left_eV_per_angstrom": 0.087, "dopants": {"Nb": {"effective_coordination_number": 4.21, "oxygen_bond_angstrom": 1.89, "share_of_its_oxygens_on_Si": 0.12, "share_of_its_oxygens_on_Hf": 0.53}, "Ta": {"effective_coordination_number": 5.45, "oxygen_bond_angstrom": 1.962, "share_of_its_oxygens_on_Si": 0.19, "share_of_its_oxygens_on_Hf": 0.62}}, "Si_O_Si_bridges": 45, "oxygens_on_one_Si": 6, "O_O_bonds": 0}, "structure_from_the_learned_potentials": {"cell_angstrom": [10.5, 10.5, 30.0], "elements": "Si Si Si O O O O O Si O O O O O O O O O Si O Si O O O Si O O O O O Si O Si O O Si Si O Si Si Si O O O Si O O O Si O O Si O Si Si O O O O O O O O Si O O O Si Si O Si Si Hf O O Hf Hf O Hf O O O O O O Hf O Hf O Hf Hf O O Hf Hf O O O O Hf O O Hf O O O O Hf Hf Hf O Hf O O O O O Hf O O O O O Hf O Hf Hf O Hf O O O Hf O Hf O O O O O Hf O O O Nb O Nb O O O O O O Ta Ta Nb O O O O O Ta O O O O O O Ta O Nb O", "tags": "1010001100100101101101001010101101011000111101100110110100011001010110001221222122211212222212121222111211211122111121211121212211112222212111211111111111111111111111111111", "positions_angstrom": [[4.772, 7.757, 11.517], [5.356, 6.507, 6.021], [5.519, 1.649, 9.338], [4.18, 5.397, 5.86], [1.628, 4.806, 5.788], [1.114, 8.47, 7.955], [4.806, 2.535, 10.489], [4.754, 3.87, 12.726], [8.049, 5.33, 6.232], [6.78, 2.412, 8.685], [9.862, 1.861, 13.208], [6.089, 2.103, 6.169], [2.906, 4.525, 8.084], [3.647, 10.423, 11.138], [0.042, 10.028, 6.156], [8.501, 3.194, 11.52], [4.977, 6.41, 12.388], [6.75, 5.894, 5.427], [2.789, 5.637, 9.33], [5.507, 9.031, 12.234], [1.043, 8.726, 6.362], [5.405, 7.831, 10.018], [2.514, 9.02, 5.803], [9.442, 9.755, 8.489], [0.304, 1.739, 9.685], [4.476, 9.098, 7.707], [3.17, 7.876, 11.435], [7.927, 3.803, 6.741], [1.386, 10.412, 12.61], [8.487, 1.21, 6.938], [9.714, 4.159, 11.006], [1.68, 1.104, 10.178], [0.017, 8.71, 9.112], [10.481, 4.794, 12.31], [3.513, 2.834, 6.147], [2.307, 0.717, 11.587], [8.883, 1.663, 11.948], [0.571, 7.324, 5.702], [4.574, 1.642, 6.52], [4.758, 7.742, 8.541], [4.4, 2.472, 12.05], [9.605, 1.055, 10.601], [6.014, 0.317, 10.167], [5.249, 1.17, 12.682], [0.358, 5.767, 6.141], [0.285, 3.306, 10.097], [0.934, 8.903, 10.416], [5.62, 6.753, 7.603], [9.351, 6.058, 8.667], [1.497, 6.239, 10.232], [9.002, 5.108, 9.918], [4.083, 9.208, 6.126], [3.704, 5.048, 10.556], [1.043, 4.832, 13.562], [9.804, 0.37, 7.36], [9.58, 7.453, 9.421], [4.896, 7.964, 5.402], [0.142, 5.61, 7.762], [4.504, 1.344, 8.125], [7.665, 0.768, 12.527], [2.528, 5.195, 12.967], [0.369, 1.413, 8.065], [4.37, 0.25, 5.702], [3.936, 5.169, 12.17], [9.456, 5.36, 5.406], [0.896, 7.696, 12.627], [3.315, 7.041, 8.707], [1.6, 7.613, 11.168], [5.21, 10.441, 11.514], [8.207, 6.273, 7.553], [3.06, 4.377, 6.461], [7.349, 2.369, 7.149], [8.14, 4.93, 20.444], [9.962, 5.198, 24.542], [6.466, 8.004, 24.598], [8.408, 9.943, 20.516], [1.216, 9.156, 24.167], [9.964, 10.447, 24.543], [8.213, 3.905, 24.171], [8.227, 3.29, 18.284], [1.214, 7.686, 22.776], [1.212, 5.161, 22.584], [2.963, 5.198, 24.538], [6.786, 8.171, 17.157], [10.273, 6.126, 17.419], [2.964, 1.322, 23.068], [8.314, 6.476, 15.677], [8.216, 9.154, 24.171], [6.461, 2.755, 24.598], [6.463, 1.318, 23.073], [1.214, 3.906, 24.166], [8.212, 2.434, 22.785], [6.401, 3.749, 20.374], [2.965, 6.572, 23.068], [6.573, 2.094, 19.215], [4.722, 10.411, 22.585], [2.637, 9.096, 20.201], [2.965, 8.008, 24.593], [4.719, 5.162, 22.586], [4.714, 3.905, 24.168], [4.938, 6.075, 18.744], [8.369, 8.375, 19.21], [1.305, 0.105, 20.502], [8.215, 7.685, 22.782], [7.885, 5.882, 18.629], [1.322, 8.234, 17.954], [8.213, 5.158, 22.588], [0.834, 10.146, 16.93], [4.235, 4.678, 17.347], [3.017, 7.364, 19.168], [4.717, 7.686, 22.78], [9.962, 1.319, 23.071], [3.416, 6.52, 20.928], [5.309, 1.177, 15.511], [0.395, 0.393, 15.065], [6.491, 6.301, 20.896], [8.213, 10.409, 22.588], [4.644, 10.141, 20.398], [6.463, 5.196, 24.545], [9.888, 1.1, 20.919], [10.384, 1.952, 17.021], [6.798, 9.426, 14.741], [1.212, 10.411, 22.584], [6.452, 7.59, 19.196], [9.967, 8.007, 24.594], [4.595, 4.864, 20.559], [4.718, 9.156, 24.169], [1.212, 2.434, 22.777], [10.177, 7.437, 19.34], [8.164, 1.363, 15.18], [3.106, 3.762, 21.34], [9.552, 6.358, 20.894], [6.465, 6.569, 23.072], [4.715, 2.436, 22.779], [9.963, 6.57, 23.07], [6.464, 10.446, 24.547], [2.965, 10.448, 24.537], [4.676, 8.569, 18.989], [2.962, 2.758, 24.592], [2.735, 0.356, 17.004], [1.516, 4.242, 20.376], [1.29, 6.166, 19.602], [9.964, 2.757, 24.596], [10.319, 9.007, 20.623], [1.124, 6.794, 16.401], [8.232, 0.876, 19.031], [8.049, 8.309, 15.867], [0.274, 0.21, 18.725], [9.512, 8.997, 16.74], [5.019, 0.733, 18.649], [9.242, 8.861, 14.022], [3.15, 4.397, 18.988], [6.243, 4.886, 16.494], [0.493, 9.197, 13.812], [9.876, 2.115, 18.971], [6.777, 0.665, 14.299], [3.322, 3.092, 16.395], [6.31, 1.1, 20.926], [8.957, 3.785, 15.652], [6.482, 9.105, 20.624], [2.818, 6.222, 16.942], [10.069, 2.287, 15.093], [0.781, 5.94, 14.74], [0.944, 3.462, 14.454], [1.363, 8.539, 15.384], [1.217, 2.379, 19.486], [2.847, 2.104, 12.282], [5.284, 2.997, 17.916], [4.185, 1.542, 16.977], [3.086, 0.957, 20.964], [8.002, 4.925, 16.873], [9.827, 3.745, 20.19]]}, "structure_after_r2SCAN": {"cell_angstrom": [10.5, 10.5, 30.0], "elements": "Si Si Si O O O O O Si O O O O O O O O O Si O Si O O O Si O O O O O Si O Si O O Si Si O Si Si Si O O O Si O O O Si O O Si O Si Si O O O O O O O O Si O O O Si Si O Si Si Hf O O Hf Hf O Hf O O O O O O Hf O Hf O Hf Hf O O Hf Hf O O O O Hf O O Hf O O O O Hf Hf Hf O Hf O O O O O Hf O O O O O Hf O Hf Hf O Hf O O O Hf O Hf O O O O O Hf O O O Nb O Nb O O O O O O Ta Ta Nb O O O O O Ta O O O O O O Ta O Nb O", "tags": "1010001100100101101101001010101101011000111101100110110100011001010110001221222122211212222212121222111211211122111121211121212211112222212111211111111111111111111111111111", "positions_angstrom": [[4.854, 7.735, 11.493], [5.356, 6.507, 6.021], [5.547, 1.609, 9.326], [4.18, 5.397, 5.86], [1.628, 4.806, 5.788], [1.114, 8.47, 7.955], [4.861, 2.486, 10.486], [4.899, 3.831, 12.681], [8.049, 5.33, 6.232], [6.78, 2.412, 8.685], [10.08, 1.77, 13.098], [6.089, 2.103, 6.169], [2.906, 4.525, 8.084], [3.79, 10.393, 11.057], [0.042, 10.028, 6.156], [8.617, 3.138, 11.504], [5.087, 6.382, 12.342], [6.75, 5.894, 5.427], [2.847, 5.614, 9.326], [5.615, 8.996, 12.201], [1.043, 8.726, 6.362], [5.459, 7.821, 9.984], [2.514, 9.02, 5.803], [9.442, 9.755, 8.489], [0.413, 1.738, 9.668], [4.476, 9.098, 7.707], [3.253, 7.849, 11.394], [7.927, 3.803, 6.741], [1.557, 10.29, 12.485], [8.487, 1.21, 6.938], [9.805, 4.136, 10.994], [1.809, 1.121, 10.134], [0.017, 8.71, 9.112], [10.582, 4.752, 12.294], [3.513, 2.834, 6.147], [2.452, 0.677, 11.524], [9.037, 1.608, 11.896], [0.571, 7.324, 5.702], [4.574, 1.642, 6.52], [4.758, 7.742, 8.541], [4.531, 2.408, 12.066], [9.726, 1.014, 10.536], [6.117, 0.28, 10.102], [5.416, 1.116, 12.639], [0.358, 5.767, 6.141], [0.381, 3.304, 10.073], [0.978, 8.844, 10.389], [5.62, 6.753, 7.603], [9.351, 6.058, 8.667], [1.559, 6.175, 10.22], [9.061, 5.083, 9.916], [4.083, 9.208, 6.126], [3.848, 5.036, 10.479], [1.213, 4.755, 13.486], [9.804, 0.37, 7.36], [9.575, 7.453, 9.413], [4.896, 7.964, 5.402], [0.142, 5.61, 7.762], [4.504, 1.344, 8.125], [7.833, 0.679, 12.436], [2.664, 5.123, 12.835], [0.369, 1.413, 8.065], [4.37, 0.25, 5.702], [4.087, 5.118, 12.093], [9.456, 5.36, 5.406], [1.004, 7.569, 12.577], [3.315, 7.041, 8.707], [1.683, 7.562, 11.123], [5.346, 10.406, 11.472], [8.207, 6.273, 7.553], [3.06, 4.377, 6.461], [7.349, 2.369, 7.149], [8.615, 4.774, 20.304], [10.464, 5.046, 24.383], [6.967, 7.853, 24.439], [8.852, 9.832, 20.361], [1.717, 9.004, 24.008], [10.466, 10.296, 24.384], [8.715, 3.754, 24.012], [8.698, 3.204, 18.21], [1.716, 7.535, 22.617], [1.714, 5.01, 22.425], [3.464, 5.047, 24.379], [7.18, 8.042, 17.053], [10.654, 6.027, 17.313], [3.466, 1.171, 22.909], [8.705, 6.386, 15.53], [8.718, 9.004, 24.012], [6.963, 2.604, 24.44], [6.965, 1.168, 22.914], [1.715, 3.755, 24.007], [8.713, 2.283, 22.626], [6.876, 3.598, 20.246], [3.466, 6.421, 22.909], [7.032, 1.974, 19.061], [5.224, 10.26, 22.426], [3.086, 8.94, 20.04], [3.467, 7.857, 24.434], [5.221, 5.011, 22.427], [5.216, 3.754, 24.01], [5.403, 5.955, 18.592], [8.834, 8.253, 19.065], [1.786, -0.058, 20.361], [8.716, 7.534, 22.623], [8.296, 5.752, 18.499], [1.738, 8.137, 17.794], [8.715, 5.007, 22.429], [1.215, 10.061, 16.804], [4.662, 4.59, 17.189], [3.489, 7.21, 19.025], [5.218, 7.535, 22.621], [10.463, 1.168, 22.912], [3.887, 6.367, 20.775], [5.625, 1.099, 15.404], [0.719, 0.289, 14.928], [6.972, 6.148, 20.752], [8.715, 10.258, 22.43], [5.119, 10.0, 20.25], [6.965, 5.045, 24.386], [10.369, 0.988, 20.758], [10.778, 1.783, 16.888], [7.037, 9.278, 14.67], [1.714, 10.26, 22.425], [6.915, 7.458, 19.081], [10.469, 7.856, 24.435], [5.084, 4.718, 20.405], [5.219, 9.004, 24.01], [1.713, 2.283, 22.618], [10.642, 7.344, 19.242], [8.484, 1.179, 15.11], [3.602, 3.594, 21.153], [10.02, 6.213, 20.734], [6.967, 6.418, 22.913], [5.216, 2.285, 22.62], [10.465, 6.419, 22.911], [6.966, 10.294, 24.388], [3.467, 10.297, 24.378], [5.139, 8.44, 18.863], [3.464, 2.607, 24.433], [3.108, 0.266, 16.884], [2.004, 4.129, 20.232], [1.754, 6.068, 19.447], [10.466, 2.606, 24.437], [10.768, 8.894, 20.519], [1.517, 6.703, 16.309], [8.693, 0.756, 18.866], [8.407, 8.216, 15.742], [0.715, 0.076, 18.611], [9.881, 8.916, 16.588], [5.465, 0.618, 18.51], [9.447, 8.837, 13.904], [3.588, 4.343, 18.833], [6.669, 4.769, 16.353], [0.714, 9.11, 13.741], [10.34, 2.002, 18.873], [7.065, 0.519, 14.242], [3.711, 3.015, 16.284], [6.832, 0.943, 20.753], [9.306, 3.644, 15.563], [6.952, 8.964, 20.496], [3.236, 6.117, 16.761], [10.374, 2.155, 14.992], [1.039, 5.844, 14.68], [1.21, 3.348, 14.313], [1.692, 8.425, 15.235], [1.7, 2.29, 19.276], [2.986, 2.02, 12.3], [5.683, 2.904, 17.813], [4.555, 1.463, 16.896], [3.566, 0.808, 20.795], [8.418, 4.867, 16.752], [10.318, 3.612, 20.097]]}, "run_times": ["melt and quench of 2 cells with the learned potential PET-MAD, 64 runs (172 atoms): 2,566 to 5,999 s each on 4 vCPUs (AMD EPYC, Intel Xeon).", "r²SCAN relaxation, 128 runs (172 atoms): 135 to 1,030 s each on 16 vCPUs (AMD EPYC, Intel Xeon).", "HSE06 single point, 4 runs (172 atoms): 442 to 1,088 s each on 16 vCPUs (AMD EPYC, Intel Xeon)."]}